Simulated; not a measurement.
{"formula": "Na4HgP2", "space_group": "R-3m", "property": "large polarons", "method": {"name": "r²SCAN+rVV10, by Fröhlich's model and Feynman's solution of it, from the band masses, the Born charges and the vibrations at Γ, with the response to a field in r²SCAN", "program": "dft", "known_error": "In our tests on six simple semiconductors and halides, the electrons' coupling lay within 20% of the value that follows from measurements in five (listed by Devreese, arXiv:cond-mat/0004497) and was half of it in CuCl (whose measured phonon we took from memory), and holes, edges of d or f bands and compounds of Pb, Bi or Po weren't tested."}, "notes": ["Spin–orbit coupling is left out. Where an edge is made of the levels of Hg, other than s levels, it can change that carrier's mass severalfold, and the other values change with the mass.", "Masses are in electron masses, at the polar phonons' energy from each band edge, and α is the Fröhlich coupling. The model leaves out short-range forces, which can trap a carrier whatever its α.", "Here k is in the reciprocal vectors of the cell that is given.", "The remaining notes are on the crystal's structure and ground state.", "Without spin–orbit coupling, a narrow gap in r²SCAN+rVV10 of a compound of Sb, Te, Hg or Tl can be too wide as well as too narrow."], "caution": "Some of these results are doubtful; see the notes after them.", "values": {"electron_frohlich_coupling": 1.55, "electron_polaron_binding_meV": 47, "electron_polaron_mass_m_e": 1.0, "hole_frohlich_coupling": 2.0, "hole_polaron_binding_meV": 60, "hole_polaron_mass_m_e": null, "mean_longitudinal_polar_phonon_meV": 29}, "structure": {"cell": {"a": 4.949, "c": 25.442}, "sites": [["Na", "6c", 0, 0, 0.2066], ["Na", "6c", 0, 0, 0.4019], ["Hg", "3a", 0, 0, 0], ["P", "6c", 0, 0, 0.0937]], "relaxed_in": "r²SCAN+rVV10", "starting_structure": "a measured one from the Crystallography Open Database"}, "ground_state": {"method": "r²SCAN+rVV10", "program": "dft", "energy_above_hull_meV_per_atom": 0, "magnetic_order": "none"}, "notes_on_the_results": {"notes": ["ε∞ is 5.30 and ε₀ is 8.59, and 1/ε∞ − 1/ε₀, as a mean over directions, is 0.0741. The longitudinal polar modes that screen most lie between 13 and 45 meV. One mean stands for them only roughly.", "Electrons, at the zone-boundary point k = (0.5, 0, 0.5): the conductivity mass is 0.73, and α uses ⟨√m⟩² = 0.97. Summed over the polar modes, α is 1.55, and with a mean phonon of 30 meV the length √(ħ/2mω) is 11.5 Å. The polaron is bound by 46.8 meV, and its mass is 1.0. With the band's anisotropy, the coupling adds to the polaron's mass, to first order, as α = 1.90 would in a round band. By direction and band, the masses run from about 0.43 to 2.2 or more, so one mass stands for them only roughly.", "Holes, at the zone-boundary point k = (0, 0, 1.5): the conductivity mass is 1.3, and α uses ⟨√m⟩² = 1.5, over 2 bands. Summed over the polar modes, α is 2.00, and with a mean phonon of 29 meV the length √(ħ/2mω) is 9.3 Å. The polaron is bound by 60.2 meV, and its mass is 2.0. The bands' mixing, which is left out, would make the polaron heavier. By direction and band, the masses run from about 0.35 to 8.1 or more, so one mass stands for them only roughly. The band is no ellipsoid, and by a rough estimate its warping could change the polaron's mass by over a fifth. So the polaron's mass counts as no value.", "Each band within 0.12 eV of an edge is calculated out to 0.4 Å⁻¹ from it, and interpolated smoothly between the calculated directions. The conductivity mass is from the carriers' mean squared speed in those bands, by Boltzmann's weights. Their kT is set to two fifths of the phonons' energy, so that a parabolic band's current would be carried at that energy.", "For the coupling and the range of masses, a band is taken as a parabola in each direction, which understates α and the polaron's mass where it flattens further out. Where it doesn't reach the phonons' energy, the parabola is fitted where it comes nearest to that, and is rough. In the coupling, a split-off band counts by its Boltzmann factor at 300 K, or is left out if it's over 0.04 eV away and flat in some direction. A polaron's mass is the conductivity mass times the factor that Feynman's whole solution gives for the ellipsoid that best fits its band.", "With so narrow a calculated gap, ε∞ and a light band's mass can be far off, and the polarons' values with them."]}, "run_times": {"this_property": ["r²SCAN+rVV10 finite-difference Γ-point phonons with their ground state (7 atoms, 196 k-points): 28 s on 16 vCPUs (AMD EPYC).", "r²SCAN DFPT permittivity and Born charges with their ground state (7 atoms, 196 k-points, further k-points of its own for the field's response): 16 s on 16 vCPUs (AMD EPYC).", "r²SCAN+rVV10 single point with band energies, 4 runs (7 atoms, 50 k-points): from 4 s (bands at 12 k-points) to 8 s (bands at 98 k-points) on 4 vCPUs (AMD EPYC), summing to 23 s.", "r²SCAN+rVV10 single point with band energies, 3 runs (7 atoms, 50 k-points, bands at 12 k-points): 8 to 10 s each on 4 vCPUs (Intel Xeon), summing to 27 s.", "Together these used 15 vCPU-minutes."]}}